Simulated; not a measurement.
{"defect": "interstitial H", "place": "0.1 Å into the amorphous SiO₂ from interface 2, the C face, (000-1), of 4H-SiC under SiO₂", "stack": "SiO₂ on the polar faces of 4H-SiC (model 3)", "series": ["interstitial H in a stack of SiO₂ on the polar faces of 4H-SiC (model 3), by its depth at interface 2, the C face, (000-1), of 4H-SiC under SiO₂"], "model": "The clean cell has 280 atoms and is 11.1 × 11.1 Å in the plane. It repeats 15 Å of 4H-SiC and 12 Å of amorphous SiO₂, with no vacuum. In the plane the 4H-SiC has r²SCAN's lattice constant (a = 3.078 Å). The film is one small, fully bonded network of about 2.2 g/cm³, which stands in for the glass. Interface 1 has 11 Si–O bonds to the film, with one C adatom on a hollow between three Si (the H3 site). Interface 2 has six C–Si and three C–O bonds to the film. The cell is one of 48 networks that were annealed by switching bonds under a model of springs, with eight H atoms on chosen sorts of site. The learned potential PET-MAD relaxed the lowest, and r²SCAN chose among eight for a low energy, a clean gap, a small field in the channel and a usual density. The cell was aged until 47 anneals and pushes with PET-MAD proposed nothing that r²SCAN put 0.01 eV lower. r²SCAN then relaxed its atoms and its period. A real interface has many local structures, and this is only one.", "method": "Plane-wave PAW DFT in our DFT code, with waves that fade out about a cutoff of 510 eV and end at 561, the one k-point (¼, ¼, ¼) and 0.01 eV of Gaussian smearing. The meta-GGA r²SCAN and the screened hybrid HSE06 each relaxed all the atoms, at a fixed lattice. The learned potential PET-MAD, which knows no charge, relaxed 64 starts near this site and proposed 32 forms. Rough neutral single points, and then the relaxed states' orbitals, suggested which charges could be stable with the Fermi level between about -1.6 and 4.7 eV on HSE06's scale below. No charge past ±4 was tried, nor past ±2 in a cell that differs from the clean one only by an O atom or an added H. r²SCAN relaxed the likeliest forms, and some that were built by rule, with the charge +2, +1, 0 or −1. In each charge that it held, it also relaxed any new form among the lowest two that another learned potential found from those forms and 32 or more distortions. That search had two rounds, whose starts and forms are counted together, repeats included. The second had more and other distortions, and handed up to twice as many forms to r²SCAN. In the end each charge's Gaussian was moved across the layers from the defect's centre, by its fitted dipole over that charge and by 4 Å at most. The dipole was fitted again there, and that correction is the one used unless it gave a lower energy. The forms were then ranked again. HSE06 relaxed the lowest of them and further starts, with the charge +1, 0 or −1. Each charge's lowest state was then solved again, in every functional, with a free spin and a search for lower electronic states. A charge counts only if it stays at the defect. Its periodic images are removed by this study's own solution of Komsa and Pasquarello's model, with a Gaussian charge and a fitted dipole between layers of calculated permittivity, lined up at the far atoms. As a check, HSE06 relaxed each state again in a cell of twice the area, without that search. A layer's band edges are calculated apart, in the same functional on a k-mesh, and lined up by the potential at its inner atoms. They are the bulk material's, and lack a thin layer's confinement, though a monolayer's are those of the lone sheet. A crystal's have r²SCAN's shift from spin–orbit coupling, which nothing else has, and a glass's lie in the tails of its bands. No energy has vibrations or temperature.", "known_errors": "Against 10 measured levels of dangling bonds at Si and SiC under SiO₂, HSE06 was 0.58 eV off on average (28% of the gap). That failed our check, as it did no better between like cases than predicting no change. On Si its +1/0 levels were on average 0.31 eV too low (28%), and its 0/−1 levels 0.13 eV too high (12%). On SiC those of a C adatom over a second-layer C, which may not be the measured centre, were 2.01 eV too high (62%). On the hollow site, which was tried afterwards, its +1/0 level was 0.43 eV too low (13%), and its 0/−1 level 0.92 eV too high (28%). Against 46 measured levels of main-group defects in bulk crystals, placed in the middle of such stacks' channels, HSE06 gave a value for 43, and was 0.13 eV off on average (7% of the gap). That missed our marks, but beat predicting no change between like cases. Against 24 measured levels of transition metals placed likewise, HSE06 was 0.18 eV off on average (13% of the gap). That passed our check. Against 9 measured levels in insulators, which are less surely assigned, HSE06 gave a value for 7, and was 0.54 eV off on average (8% of the insulator's calculated gap), mostly too low. That missed our marks, but beat predicting no change between like cases. Against 36 measured valence offsets at insulators, HSE06 was 0.73 eV off on average (36% of their size), mostly too low. That missed our marks, but beat predicting no change between like cases. HSE06's isotropic hyperfine couplings were a median of 22% from 9 measured ones. That missed our marks, but beat predicting no change between like cases. This stack's HSE06 barrier for holes from 4H-SiC into amorphous SiO₂, at its (0001) face, is 0.30 eV (11%) under the median of 4 laboratories' measurements, which span 1.1 eV. This stack's HSE06 barrier for electrons from the valence edge of 4H-SiC into amorphous SiO₂, at its (0001) face, is 1.05 eV (18%) under one laboratory's measurement. A 4×4 k-mesh moved r²SCAN's formation energies of seven defects by up to 0.03 eV (about 1%) in a stack on Si that is 12 Å wide, and a Si vacancy's by 0.18 eV (about 5%) in one of 11 Å. The search for forms had one round unless the method says two, and it can miss a lower one, above all in a glass. After one round, a harder search put some charge over 0.1 eV lower in r²SCAN in 18 of 70 random defects, by 0.55 eV on average (19% of those formation energies) and up to 1.3. After two, a third round did so in 8 of 50 others, by 0.47 eV on average (23% of those formation energies) and up to 1.0. A state with fewer than two unpaired electrons had our DFT code's light search for lower electronic states, and its standard one lowered none of 180 such states. In 139 defects, VASP's r²SCAN levels on the same structures differed by 0.02 eV on average (0.8% of the first layer's HSE06 gap).", "notes": ["The defect may have further levels in its own layer's wider gap, since a charge whose orbital lies in the bands of 4H-SiC can't be kept on it here.", "In charge −1 it lies 1.7 Å into the amorphous SiO₂ from interface 2, the C face, (000-1), of 4H-SiC under SiO₂."], "conventions": "Edges, levels and orbitals count from each functional's own valence edge of 4H-SiC, where that layer comes nearest to the defect. A formation energy has the Fermi level there, and exchanges atoms with H₂ molecules. Atoms keep their numbers in the clean stack. The near atoms' places count from the defect's centre, with z across the layers. Each is at its periodic image nearest that, so a bond may cross the cell's edge. An IAO charge is an atom's charge in our DFT code's intrinsic atomic orbitals. A distortion includes any shift of whole layers against each other, which so small a cell can exaggerate.", "band_edges_eV": {"HSE06": {"4H-SiC": {"valence": 0.0, "conduction": 3.13}, "amorphous SiO₂": {"valence": -2.63, "conduction": 4.84}}, "HISS": {"4H-SiC": {"valence": 0.0, "conduction": 3.67}, "amorphous SiO₂": {"valence": -2.99, "conduction": 5.55}}, "TASK": {"4H-SiC": {"valence": 0.0, "conduction": 2.96}, "amorphous SiO₂": {"valence": -2.43, "conduction": 6.07}}, "r²SCAN": {"4H-SiC": {"valence": 0.0, "conduction": 2.6}, "amorphous SiO₂": {"valence": -2.21, "conduction": 4.15}}, "G₀W₀ from HSE06, in the bulk crystal, on HSE06's scale, with no like correction to the defect's levels": {"known_error": "G₀W₀'s edges aren't shown to be better than the hybrids'. It has no vertex terms or vibrations, its gap of Si is 1.41 eV, or 26% over the 1.12 measured at room temperature, and a start from r²SCAN made seven crystals' gaps 6 to 15% narrower.", "4H-SiC": {"valence": -0.68, "conduction": 3.01}}}, "lowest held charges as the Fermi level rises through the gap of 4H-SiC": {"HSE06": ["+1", "−1"], "HISS": ["+1", "−1"], "TASK": ["+1", "−1"], "r²SCAN": ["+1", "−1"]}, "charge_transition_levels": [{"charges": "+1/0", "eV": {"HSE06": 2.89, "HISS": 3.16, "TASK": 2.92, "r²SCAN": 2.43}, "against 4H-SiC": {"in the gap": ["HSE06", "HISS", "TASK", "r²SCAN"]}, "in_HSE06": {"both_charges_can_be_the_lowest": false, "note": "The two charges differ in their bonds, so the distortion and any relaxation energy include that rebonding, which may have a barrier.", "from the edges of 4H-SiC, eV": {"over_valence": 2.89, "under_conduction": 0.25}, "from the edges of amorphous SiO₂, eV": {"over_valence": 5.52, "under_conduction": 1.95}, "at the fixed atoms of charge 0": {"vertical_level_eV": 0.3, "relaxation_energy_eV": 2.58}, "eV in a cell of twice the area": 2.89}}, {"charges": "+1/−1", "eV": {"HSE06": 2.21, "HISS": 2.59, "TASK": 1.89, "r²SCAN": 1.76}, "against 4H-SiC": {"in the gap": ["HSE06", "HISS", "TASK", "r²SCAN"]}, "in_HSE06": {"both_charges_can_be_the_lowest": true, "mass_weighted_distortion_angstrom_root_u": 11.8, "note": "The two charges differ in their bonds, so the distortion and any relaxation energy include that rebonding, which may have a barrier.", "from the edges of 4H-SiC, eV": {"over_valence": 2.21, "under_conduction": 0.93}, "from the edges of amorphous SiO₂, eV": {"over_valence": 4.84, "under_conduction": 2.63}, "eV in a cell of twice the area": 2.16}}, {"charges": "0/−1", "eV": {"HSE06": 1.53, "HISS": 2.02, "TASK": 0.87, "r²SCAN": 1.09}, "against 4H-SiC": {"in the gap": ["HSE06", "HISS", "TASK", "r²SCAN"]}, "in_HSE06": {"both_charges_can_be_the_lowest": false, "mass_weighted_distortion_angstrom_root_u": 9.9, "note": "The two charges differ in their bonds, so the distortion and any relaxation energy include that rebonding, which may have a barrier.", "from the edges of 4H-SiC, eV": {"over_valence": 1.53, "under_conduction": 1.61}, "from the edges of amorphous SiO₂, eV": {"over_valence": 4.16, "under_conduction": 3.31}, "eV in a cell of twice the area": 1.42}}], "U = E(q+1) + E(q−1) − 2E(q), in eV, by q": {"0": {"HSE06": -1.36, "HISS": -1.14, "TASK": -2.05, "r²SCAN": -1.34}}, "charge_states": [{"charge": "+1", "formation_energy_eV": {"HSE06": -0.62, "HISS": -0.99, "r²SCAN": -0.21}, "in_HSE06": {"net_spin_moment_mu_B": 0, "atoms": [{"atom": "H281", "bonds_angstrom": {"C12": 1.08}, "iao_charge": 0.19}, {"atom": "C12", "bonds_angstrom": {"H281": 1.08, "Si26": 1.852, "Si29": 1.857, "Si27": 1.861}, "bond_angles_degrees": [103.8, 107.5, 107.7, 112.2, 112.4, 112.7], "iao_charge": -1.0, "iao_charge_in_the_clean_stack": -1.1}, {"atom": "Si202", "bonds_angstrom": {"O245": 1.589, "O272": 1.594, "O226": 1.6, "O234": 1.785}, "bond_angles_degrees": [96.8, 105.6, 110.5, 113.9, 114.1, 114.4], "iao_charge": 1.82, "iao_charge_in_the_clean_stack": 1.66}], "new_bonds_angstrom": {"C12–H281": 1.08, "Si202–O234": 1.78}, "broken_bonds_angstrom": {"C12–Si202": 3.49}, "largest_move_of_a_host_atom_angstrom": {"within 5 Å": 1.46, "beyond": 0.72}, "included_correction_for_periodic_images_eV": 0.2, "near_atoms_angstrom": {"H281": [-0.01, 0.02, -0.08], "C12": [0.0, -0.04, 1.0], "O226": [-0.83, -0.93, -1.8], "O272": [0.79, 1.19, -1.74], "Si27": [-1.3, 1.18, 1.52], "Si26": [-0.44, -1.78, 1.47], "Si29": [1.7, 0.45, 1.56], "Si202": [0.4, -0.17, -2.47], "H184": [-0.89, 2.83, -0.22], "O222": [2.89, -0.56, -0.5], "Si196": [-1.82, -2.18, -1.24], "Si215": [2.02, 2.1, -1.07], "C6": [2.14, 2.11, 0.79], "H186": [0.88, -3.0, -0.19], "C5": [-0.87, 2.88, 0.88], "C15": [3.01, -0.77, 0.93], "O245": [1.68, -1.07, -2.71], "O234": [0.13, 0.27, -4.18]}}, "change of HSE06's formation energy in a cell of twice the area, eV": 0.01, "higher_forms_without_the_electronic_search": {"r²SCAN": [{"eV_higher": 0.27, "net_spin_moment_mu_B": 0, "new_bonds_angstrom": {"C6–H281": 1.08, "Si215–O241": 1.76}, "broken_bonds_angstrom": {"C6–Si215": 3.33}}, {"eV_higher": 0.91, "net_spin_moment_mu_B": 0, "new_bonds_angstrom": {"C12–H281": 1.11, "Si27–H281": 1.77}, "broken_bonds_angstrom": {"C12–Si27": 2.43}}, {"eV_higher": 1.04, "net_spin_moment_mu_B": 0, "new_bonds_angstrom": {"C6–H281": 1.12}}]}}, {"charge": "0", "formation_energy_eV": {"HSE06": 2.27, "HISS": 2.17, "r²SCAN": 2.22}, "in_HSE06": {"net_spin_moment_mu_B": 1, "atoms": [{"atom": "H281", "bonds_angstrom": {"C12": 1.072}, "iao_charge": 0.2}, {"atom": "Si202", "bonds_angstrom": {"O226": 1.632, "O272": 1.636, "O245": 1.641}, "bond_angles_degrees": [102.2, 105.5, 113.2], "iao_charge": 1.35, "iao_charge_in_the_clean_stack": 1.66}, {"atom": "C12", "bonds_angstrom": {"H281": 1.072, "Si29": 1.845, "Si27": 1.847, "Si26": 1.848}, "bond_angles_degrees": [103.2, 104.4, 106.5, 112.8, 113.8, 114.7], "iao_charge": -1.01, "iao_charge_in_the_clean_stack": -1.1}], "new_bonds_angstrom": {"C12–H281": 1.07}, "broken_bonds_angstrom": {"C12–Si202": 3.4}, "largest_move_of_a_host_atom_angstrom": {"within 5 Å": 1.31, "beyond": 0.19}, "hirshfeld_spins": {"Si202": 0.6}, "hyperfine_couplings_MHz": [{"atom": "Si202", "isotope": "Si-29", "isotropic": -1457.9, "principal_values": [-1576.2, -1399.3, -1398.2]}, {"atom": "O272", "isotope": "O-17", "isotropic": -100.0, "principal_values": [-118.0, -91.5, -90.4]}, {"atom": "O226", "isotope": "O-17", "isotropic": -94.8, "principal_values": [-117.5, -84.1, -82.8]}, {"atom": "O234", "isotope": "O-17", "isotropic": -85.2, "principal_values": [-108.4, -73.6, -73.5]}], "localised_orbitals": [{"eV": 0.99, "spin": "up", "filling": 1.0, "share_on_the_near_atoms": 0.78, "largest_shares": {"Si202": 0.54, "O234": 0.11, "O226": 0.09}}], "included_correction_for_periodic_images_eV": 0.0, "near_atoms_angstrom": {"H281": [0.0, 0.0, 0.0], "C12": [-0.01, -0.06, 1.07], "O226": [-0.98, -0.93, -1.42], "O272": [0.8, 1.14, -1.54], "Si202": [0.11, -0.12, -2.33], "Si27": [-1.32, 1.16, 1.54], "Si29": [1.69, 0.44, 1.58], "Si26": [-0.47, -1.8, 1.5], "H184": [-0.89, 2.8, -0.2], "Si215": [2.01, 2.1, -1.02], "O222": [3.0, -0.51, -0.49], "O245": [1.38, -1.15, -2.51], "H186": [0.83, -2.99, -0.18], "C6": [2.13, 2.11, 0.84], "C5": [-0.88, 2.86, 0.89], "Si196": [-1.92, -2.21, -1.14], "C15": [2.99, -0.77, 0.93]}}, "change of HSE06's formation energy in a cell of twice the area, eV": 0.01, "higher_forms_without_the_electronic_search": {"r²SCAN": [{"eV_higher": 0.58, "net_spin_moment_mu_B": 1, "new_bonds_angstrom": {"Si202–H281": 1.44}, "broken_bonds_angstrom": {"C12–Si202": 2.78}}, {"eV_higher": 0.63, "net_spin_moment_mu_B": 1, "new_bonds_angstrom": {"C12–H281": 1.08}, "broken_bonds_angstrom": {"C12–Si202": 2.8}}, {"eV_higher": 0.93, "net_spin_moment_mu_B": 1, "new_bonds_angstrom": {"C6–H281": 1.09, "Si29–H281": 1.78}, "broken_bonds_angstrom": {"C6–Si29": 2.81}}]}}, {"charge": "−1", "formation_energy_eV": {"HSE06": 3.8, "HISS": 4.19, "r²SCAN": 3.31}, "in_HSE06": {"net_spin_moment_mu_B": 0, "atoms": [{"atom": "H281", "bonds_angstrom": {"Si202": 1.5}, "iao_charge": -0.22}], "new_bonds_angstrom": {"Si202–H281": 1.5}, "largest_move_of_a_host_atom_angstrom": {"within 5 Å": 0.62, "beyond": 0.26}, "included_correction_for_periodic_images_eV": 0.15, "near_atoms_angstrom": {"C12": [0.03, -0.04, 0.77], "Si202": [0.03, 0.05, -1.2], "H281": [-0.85, 1.21, -1.57], "O226": [-1.27, -0.96, -1.52], "Si27": [-1.26, 1.15, 1.42], "Si26": [-0.45, -1.76, 1.38], "Si29": [1.7, 0.46, 1.46], "O272": [1.38, 1.08, -1.57], "O245": [1.1, -1.2, -1.78], "H184": [-0.84, 2.85, -0.23], "C5": [-0.84, 2.88, 0.87], "H186": [0.87, -3.0, -0.21], "C6": [2.19, 2.18, 0.86], "C15": [3.04, -0.75, 0.94], "Si196": [-2.03, -2.28, -1.17], "Si215": [2.22, 2.27, -0.99], "O222": [3.36, -0.51, -0.43]}}, "change of HSE06's formation energy in a cell of twice the area, eV": -0.09, "higher_forms_without_the_electronic_search": {"r²SCAN": [{"eV_higher": 0.49, "net_spin_moment_mu_B": 0, "new_bonds_angstrom": {"Si22–H281": 1.83, "Si27–H281": 1.82, "Si29–H281": 1.75, "Si49–H281": 1.82}}, {"eV_higher": 0.56, "net_spin_moment_mu_B": 0, "new_bonds_angstrom": {"Si21–H281": 1.84, "Si26–H281": 1.74, "Si27–H281": 1.84}}, {"eV_higher": 0.63, "net_spin_moment_mu_B": 0, "new_bonds_angstrom": {"Si22–H281": 1.74, "Si25–H281": 1.82, "Si55–H281": 1.78}}, {"eV_higher": 0.69, "net_spin_moment_mu_B": 0, "new_bonds_angstrom": {"Si24–H281": 1.72, "Si60–H281": 1.79}}, {"eV_higher": 0.78, "net_spin_moment_mu_B": 0, "new_bonds_angstrom": {"Si196–H281": 1.68, "Si202–H281": 1.7}}, {"eV_higher": 0.98, "net_spin_moment_mu_B": 0, "new_bonds_angstrom": {"C12–H281": 1.08, "Si192–Si202": 2.38}, "broken_bonds_angstrom": {"C12–Si202": 3.54}}, {"eV_higher": 2.24, "net_spin_moment_mu_B": 0, "new_bonds_angstrom": {"C12–H281": 1.1}, "broken_bonds_angstrom": {"C12–Si27": 3.0}}]}}], "charges_tried_and_not_held": {"r²SCAN": {"+2": "a hole lay in the stack's own filled states, wholly or in part"}}, "agreement_of_the_functionals": {"formation_energies_of_one_sign": "3 of 3"}, "run_times": ["r²SCAN relaxation in our DFT code, 33 runs (280 to 281 atoms): 40 to 1,393 s each on 16 vCPUs (AMD EPYC, AMD EPYC 9755, Intel Xeon, Intel Xeon 6975P-C).", "search of the defect's forms with the learned potential PET-MAD, 2 runs (281 atoms): 441 to 709 s each on 16 vCPUs (Intel Xeon).", "r²SCAN single point with a search for lower states in our DFT code, 4 runs (280 to 281 atoms): 90 to 244 s each on 16 vCPUs (AMD EPYC, AMD EPYC 9755, Intel Xeon 6975P-C).", "r²SCAN rough single points on the proposed forms in our DFT code, 8 runs (281 atoms): 84 to 211 s each on 16 vCPUs (AMD EPYC, Intel Xeon).", "relaxations with a learned potential, and not DFT, 6 runs (281 atoms): 9 to 17 s each on one shared H100.", "HSE06 relaxation in our DFT code, 4 runs (280 to 281 atoms): 263 to 637 s each on 16 vCPUs (AMD EPYC).", "HSE06 single point with a search for lower states in our DFT code (280 atoms): 31 s on one H200.", "HSE06 single point with a search for lower states in our DFT code, 4 runs (281 atoms): 589 to 2,437 s each on 32 vCPUs (AMD EPYC, AMD EPYC 9755).", "HISS single point with a search for lower states in our DFT code, 3 runs (281 atoms): 512 to 1,127 s each on 32 vCPUs (AMD EPYC, AMD EPYC 9755, Intel Xeon).", "HISS single point with a search for lower states in our DFT code (280 atoms): 70 s on one H200.", "TASK single point with a search for lower states in our DFT code, 4 runs (280 to 281 atoms): 89 to 321 s each on 16 vCPUs (AMD EPYC, AMD EPYC 9755, Intel Xeon, Intel Xeon 6975P-C).", "HSE06 relaxation in our DFT code (560 atoms): 70 s on one H200.", "HSE06 relaxation in our DFT code, 3 runs (561 atoms): 41 to 59 s each on one H100."]}